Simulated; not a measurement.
{"formula": "Sc5HfCo6", "space_group": "Cmmm", "property": "orbital make-up of the electronic states", "method": {"name": "r²SCAN, with Löwdin's projections of the states", "program": "our DFT code", "known_error": "In our tests on 61 crystals, our DFT code and VASP agreed within 0.05 eV on a centre and 1 point on a share nine times in ten, but another choice of orbitals often changes a share by 10 to 60% of itself, and typically moves a centre by 0.1 eV, or by 0.3 for an early metal's d and 0.7 for a metal's p."}, "notes": ["Our DFT code projects the states on free atoms' orbitals, made orthogonal by Löwdin's method, and our own script averages over energy, so counts and shares are approximate.", "A shell's centre is the mean energy of the middle 80% of its filled states, over all its element's atoms, and its marks are the means around their 10% and 90% points. Its count includes its share of the bonds, so a formally empty shell has one too.", "Energies are from the Fermi level, and states are counted down to −12 eV, or −17 for Sc 3d and Hf 5d. A shell may have gaps between its marks, so its centre is a mean and needn't be a level. Weight in a distant band can pull a mark far out, and the centre too.", "Densities of states are of both spins, and are converged to about 5%, except beside narrow peaks and in dips. Those at the Fermi level are averaged over about 0.1 eV, so beside a steep edge they take in its tail.", "The rest of the states lies in shells that aren't named, such as most elements' outer s, or in no orbital, as between the atoms. Most metals' empty p shells aren't projected on, so their neighbours' counts and shares take in part of that weight.", "The d shell of Sc is wide enough to take in part of the neighbours' states, so its weight in the filled states and at the Fermi level can be too high.", "These states are calculated without spin–orbit coupling, which would split Hf 5d.", "The remaining notes are on the crystal's structure and ground state.", "r²SCAN puts the magnetic metals Cr, Fe and Co too low in energy beside many of their compounds, so one that has been made can seem unstable, most of all where that element is among its competing phases.", "r²SCAN can give a metal moments that are too large, or that the real one lacks, and can choose the wrong order."], "structure": {"cell": {"a": 4.44, "b": 13.321, "c": 6.285}, "sites": [["Sc", "2a", 0, 0, 0], ["Sc", "4i", 0, 0.3332, 0], ["Sc", "4j", 0, 0.332, 0.5], ["Hf", "2d", 0, 0, 0.5], ["Co", "4l", 0, 0.5, 0.2558], ["Co", "8n", 0, 0.1645, 0.2518]], "relaxed_in": "r²SCAN", "starting_structure": "a calculated one from the Alexandria database"}, "values": {"filled_shells": {"Sc 3d": {"electrons_per_atom": 2.0, "centre_eV": -1.73, "lower_mark_eV": -3.4, "upper_mark_eV": -0.6}, "Hf 5d": {"electrons_per_atom": 3.2, "centre_eV": -2.2, "lower_mark_eV": -3.6, "upper_mark_eV": -0.7}, "Co 3d": {"electrons_per_atom": 7.9, "centre_eV": -1.69, "lower_mark_eV": -2.9, "upper_mark_eV": -0.7}}, "states_at_the_fermi_level_per_eV_per_atom": 0.36, "mean_states_per_eV_per_atom_in_ranges_from_the_fermi_level": {"−1.5 to 0 eV": 1.52, "−0.3 to 0 eV": 0.4, "0 to 0.3 eV": 0.34, "0 to 1.5 eV": 0.37}, "shares_at_the_fermi_level_percent": {"Sc 3d": 32, "Co 3d": 22, "Hf 5d": 9, "the rest": 36}, "states_at_the_fermi_level_per_eV_per_atom_of_its_element": {"Sc 3d": 0.27, "Hf 5d": 0.4, "Co 3d": 0.16}}, "ground_state": {"method": "r²SCAN", "program": "our DFT code", "energy_above_hull_meV_per_atom": 1, "magnetic_order": "ferromagnetic"}, "notes_on_the_results": {"notes": ["Within 1.5 eV of the Fermi level the density of states, per eV and atom and averaged over about 0.1 eV, is highest (3.08) at the lower end of that range. Within 1.5 eV of the Fermi level it is lowest (0.32) at +0.60 eV."]}, "run_times": {"this_property": ["Our DFT code, r²SCAN single point with density of states (12 atoms, 486 k-points, 2,816-point k-mesh for the density of states, spin-polarised): 2.2 min on 16 vCPUs (AMD EPYC)."]}}